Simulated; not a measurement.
{"formula": "LiVO2", "space_group": "R-3m", "property": "sound speeds, the Debye temperature, and rough estimates of the thermal conductivity", "method": {"name": "Christoffel's equation for sound, starting from the crystal as relaxed in revPBE+D3", "program": "dft", "run_in": "revPBE+D3", "by_quantity": ["Debye temperature, longitudinal speed of sound, transverse speed of sound: revPBE+D3, from the elastic constants"], "in_general": "The elastic constants, from strained cells in the ground state's own method, give the speeds and the Debye temperature. Cahill's model gives the conductivity of a glass, and Slack's formula a rough one for the crystal, with no scattering calculated and the anharmonicity guessed from Poisson's ratio. In our test on 51 measured crystals, with r²SCAN's elastic constants, Slack's was typically off by a factor of 2.6, either way. The ground state's own program gives the stresses. Our own scripts fit the elastic constants to them, and apply the published formulas.", "caveats": ["The ground state's runs didn't search the filling of the open d or f shell, so a state of lower energy, perhaps with a gap, may have been missed."]}, "caution": "Some of these results are doubtful; see the notes after them.", "values": {"longitudinal_sound_speed_of_a_polycrystal_in_km/s": 7.63, "shear_sound_speed_of_a_polycrystal_in_km/s": 4.61, "Debye_mean_of_the_sound_speeds_in_km/s": 5.08, "highest_sound_speed_in_any_direction_in_km/s": 7.95, "lowest_sound_speed_in_any_direction_in_km/s": 4.14, "acoustic_impedance_of_a_polycrystal_in_MRayl": 34.2, "Debye_temperature_from_the_elastic_constants_in_K": 747, "least_lattice_thermal_conductivity_at_300_K_by_Cahill's_model_in_W/(m_K)": 1.65, "lattice_thermal_conductivity_at_300_K_by_Slack's_formula_in_W/(m_K)": null}, "structure": {"cell": {"a": 2.814, "c": 14.57}, "sites": [["Li", "3a", 0, 0, 0], ["V", "3b", 0, 0, 0.5], ["O", "6c", 0, 0, 0.2476]], "relaxed_in": "revPBE+D3", "starting_structure": "a calculated one from the Materials Project"}, "notes_on_the_results": {"notes": ["Sound, from the elastic constants by the DFT code's revPBE+D3: in a polycrystal 7.63 km/s lengthwise and 4.61 in shear, from a bulk modulus of 134 GPa, a shear modulus of 95.2 GPa and a density of 4.48 g/cm³. Its acoustic impedance is 34.2 MRayl.", "The three waves' speeds in km/s are 7.94, 5.06 and 4.14 along a; 7.74, 4.15 and 4.15 along c. Over all directions they range from 4.14 to 7.95.", "Debye temperature: 747 K, from a mean speed of 5.08 km/s, which is over the single crystal's directions and weights the slowest waves most.", "Cahill's model gives 1.65 W/(m K) at 300 K for the conductivity that its lattice would have as a glass, which is roughly the least that it could have.", "In revPBE+D3 it is a metal, whose electrons carry and scatter heat, so Slack's estimate is left out.", "The constants are rough, as a strained cell's atoms didn't fully settle and the different strains' results disagree by up to 23 GPa."], "on_the_method": {"caveats": ["The constants are rough, as a strained cell's atoms didn't fully settle and the different strains' results disagree by up to 23 GPa."]}}, "run_times": {"this_calculation": ["revPBE+D3 relaxation in a fixed cell for the elastic constants, 8 runs (16 atoms, 1,716 k-points, spin-polarised): from 2.5 min (3 steps) to 30 min (10 steps) on 16 vCPUs, summing to 66 min.", "revPBE+D3 relaxation in a fixed cell for the elastic constants, unconverged (16 atoms, 1,716 k-points, spin-polarised, 30 steps): 38 min on 16 vCPUs (AMD EPYC).", "revPBE+D3 single point for the elastic constants (16 atoms, 1,716 k-points, spin-polarised): 1.7 min on 16 vCPUs (AMD EPYC).", "Together these used 28 vCPU-hours."]}}